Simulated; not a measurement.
{"step": "CH2C(O)O* + O* → CHC(O)O* + OH*", "face": "Mo(321)", "about": "Part of a network of reactions for the thermal atomic layer deposition of Mo on itself. The slab was cut from the crystal at rev-vdW-DF2's lattice (a = 3.149 Å), and is 8.2 Å thick, with its lowest 45% of atoms held. It has narrow (110) terraces, between close-packed steps. In rev-vdW-DF2's tests of this slab with Cl, CO and an adatom, a finer k-mesh than the energies' moved an energy of adsorption by up to 0.02 eV (0.9%), a wider cell (where the site was the same) by 0.010 eV (0.5%), and more held layers by 0.007 eV (0.4%), where the percentages are of those energies' mean size.", "method": "Plane-wave PAW DFT in our DFT code. rev-vdW-DF2 made the structures and vibrations, from starts that learned potentials proposed, and r²SCAN+rVV10, optB88-vdW and RPBE are single points on those structures. optB88-vdW is close kin to rev-vdW-DF2, so their agreement shows little, and RPBE has no dispersion, so it binds large fragments too weakly. A star marks what is adsorbed. Each fragment is alone in its cell on a clean face, where a film that grows is crowded and rough. Energies are electronic, with no zero-point energy unless they say so. The slab is Mo66, with its lowest 30 atoms held, in a cell of 1.11 nm² by 25 Å, with a dipole correction. Its k-mesh is 2×2 shifted for structures and 3×3 for energies, which are extrapolated from a Gaussian smearing of 0.2 eV. Each energy had a search for lower electronic states. rev-vdW-DF2's also tested for a magnet, and the other methods have spin only where it found one. Wavenumbers are with the slab held still, so by the reduced mass the stretch of a bond to one of its atoms is too low, by up to about half where that atom is much the lighter. Reactants and products are each at their lowest found, and apart, from runs that aren't among those timed here. Atoms count as bonded within 1.22 times the sum of their covalent radii plus 0.1 Å, and hollows of different stacking aren't told apart.", "search": "The learned potential PET-MAD began 18 scans and 40 guesses with the bonds half made, and refined the lowest, which it also tried at 24 other places. Another learned potential climbed from 32 copies of the lowest tops. DFT tried 3 of the lowest paths, and a lower one may exist. Moves between sites and conformers are taken to be faster than the step. One calculator jumped between all these structures, which is the likely cause of any warning on its trajectory's energy.", "known_errors": ["Against 15 barriers of small molecules on Ru, Rh, Ir and NiAl, derived from measurements (three are those of functionals that match molecular beams, one of them RPBE), the mean absolute error was 0.41 eV (46% of the mean size) in rev-vdW-DF2, 0.50 (55%) in r²SCAN+rVV10, 0.35 (39%) in optB88-vdW and 0.16 (18%) in RPBE. On average rev-vdW-DF2 put the 7 from the gas 0.56 eV (77%) too low, the 5 splittings on the surface 0.29 eV (31%) too low and the 3 recombinations 0.28 eV (22%) too high. In rev-vdW-DF2, 29 differences between them of over 0.2 eV (0.87 on average) were 58% off, and 86% had the right sign. So rev-vdW-DF2 missed our pass mark (0.2 eV and 25%, with differences under 50% off and 85% right in sign). RPBE met it. Trends between faces are barely tested. No measured case had a halogen, a precursor or a large ligand, or was on Mo or a silicide.", "A random 162 steps were searched again on PET-MAD alone, about three times as hard and from another seed. In rev-vdW-DF2 its top was over 0.1 eV lower (about 14% of a typical barrier) in 24, and that much higher in 11. Only 10 of the lower ones were converged saddles that lead to the products, and those were at most 0.5 eV lower.", "As a test of the program alone, VASP made r²SCAN+rVV10 single points on the same structures for 1099 steps of smaller fragments without spin. Its barriers differed from our DFT code's by a mean 0.004 eV (0.6% of their mean size), and by at most 0.03."], "outcome": "The top is a saddle that was converged on DFT's forces, with a negative curvature along its mode. DFT relaxations from its two sides gave the structures before and after it. Those could stop at 0.05 eV/Å, so either may be a shelf and no true minimum.", "top_above_the_reactants_eV": {"rev-vdW-DF2": 1.25, "r²SCAN+rVV10": 1.31, "optB88-vdW": 1.3, "RPBE": 1.3, "range": "0.06 eV, 5% of their mean size (0.06 eV without RPBE)"}, "reaction_energy_eV": {"rev-vdW-DF2": 0.35, "r²SCAN+rVV10": 0.36, "optB88-vdW": 0.35, "RPBE": 0.23, "range": "0.13 eV, 40% of their mean size (0.01 eV without RPBE)", "signs": "agree"}, "rates": {"about": "By transition-state theory, at kT/h over the highest in free energy of the top and the two sides, with no tunnelling, diffusion or count of equivalent paths. Where two fragments meet, a constant is per site, and is to be multiplied by both coverages. The adsorbate's atoms vibrate harmonically on a rigid slab, with imaginary modes and those under 50 cm⁻¹ raised to that, which understates the entropy of what is loosely bound.", "°C": [200, 300, 400], "forward": {"rev-vdW-DF2_zero_point_change_to_the_top_eV": -0.12, "rev-vdW-DF2_prefactor_over_the_top_at_300_°C_per_s": "6.0e+12", "log10_rate_constant_per_s": {"rev-vdW-DF2": [0.7, 2.9, 4.4], "r²SCAN+rVV10": [0.1, 2.4, 3.9], "optB88-vdW": [0.2, 2.4, 4.0], "RPBE": [0.2, 2.4, 4.0], "range": [0.6, 0.5, 0.5], "range_without_RPBE": [0.6, 0.5, 0.5]}}, "backward": {"rev-vdW-DF2_zero_point_change_to_the_top_eV": -0.11, "rev-vdW-DF2_prefactor_over_the_top_at_300_°C_per_s": "3.0e+12", "log10_rate_constant_per_s": {"rev-vdW-DF2": [4.0, 5.5, 6.6], "r²SCAN+rVV10": [3.6, 5.1, 6.2], "optB88-vdW": [3.5, 5.1, 6.2], "RPBE": [2.3, 4.0, 5.3], "range": [1.7, 1.5, 1.3], "range_without_RPBE": [0.5, 0.4, 0.4]}}}, "in_rev-vdW-DF2": {"apart": {"CH2C(O)O*": "C to 3 Mo; H to 1 Mo; C to 2 Mo; O to 1 Mo (×2)", "O*": "O to 3 Mo", "CHC(O)O*": "C to 3 Mo (×2); H to 1 Mo; O to 1 Mo (×2)", "OH*": "O to 2 Mo"}, "along_the_path": {"before": {"eV_against_the_top_on_the_structures_mesh": -1.15, "parting_C1–H2_Å": 1.12, "forming_H2–O7_Å": 2.32, "bonded": "C to 3 Mo; H to 1 Mo; C to 2 Mo; O to 1 Mo (×2); O to 3 Mo"}, "top": {"eV_against_the_top_on_the_structures_mesh": 0.0, "parting_C1–H2_Å": 1.54, "forming_H2–O7_Å": 1.24, "bonded": "C to 3 Mo; H to 1 Mo (×2); C to 2 Mo; O to 1 Mo (×2); O to 3 Mo"}, "after": {"eV_against_the_top_on_the_structures_mesh": -0.51, "parting_C1–H2_Å": 2.99, "forming_H2–O7_Å": 0.97, "bonded": "C to 3 Mo (×2); H to 1 Mo; O to 1 Mo (×2); O to 3 Mo"}}, "at_the_top": {"bonds_to_the_slab_Å": {"C1–Mo(s)": [2.23, 2.39, 2.41], "H2–Mo(s)": [2.03], "H3–Mo(s)": [1.99], "C4–Mo(s)": [2.52, 2.65], "O5–Mo(s)": [2.03], "O6–Mo(s)": [2.01], "O7–Mo(s)": [2.11, 2.13, 2.23]}, "own_bonds_Å": {"C1–H3": 1.16, "C1–C4": 1.47, "C4–O5": 1.33, "C4–O6": 1.33, "H2–O7": 1.24}, "bader_charge_e": -2.36, "bader_charges_e": {"C1": -0.63, "H2": 0.41, "H3": -0.03, "C4": 1.19, "O5": -1.1, "O6": -1.08, "O7": -1.12}, "work_function_eV": {"clean": 4.45, "with_it": 4.8}, "d_band_centre_of_the_bonded_atoms_when_clean_eV": -0.18, "largest_move_of_a_slab_atom_Å": 0.15, "wavenumbers_cm-1": "1469i 165 219 270 282 316 362 405 416 455 554 607 625 739 907 1130 1155 1196 1348 1424 2304", "structure_Å": "C1 0.00 0.00 0.68; H2 0.39 1.37 1.27; H3 1.03 -0.41 1.03; C4 -0.93 -0.95 1.31; O5 -0.49 -2.15 1.69; O6 -2.15 -0.62 1.70; O7 1.06 2.40 1.13; Mo(s) -1.02 -0.66 -1.40; Mo(s) -0.13 1.78 -0.65; Mo(s) 1.90 -0.22 -0.75; Mo(s) -1.00 -3.30 0.09; Mo(s) -3.10 -1.36 0.09; Mo(s) 0.82 4.21 0.03; Mo(s) 2.84 2.16 0.03"}}, "run_times": ["a search for a fragment's poses with the learned potential PET-MAD (72 atoms): 442 s on 16 vCPUs (AMD EPYC).", "a search for a step's saddles with the learned potential PET-MAD (73 atoms): 1,023 s on 16 vCPUs (Intel Xeon).", "rev-vdW-DF2 search for a saddle and its ends in our DFT code, with the learned potential PET-MAD choosing the steps, 2 runs (73 atoms): 1,083 to 1,500 s each on 16 vCPUs (Intel Xeon).", "rev-vdW-DF2 relaxation of a slab in our DFT code (66 atoms): 29 s on 16 vCPUs (AMD EPYC).", "rev-vdW-DF2 single point on a slab in our DFT code, with a search for lower electronic states, 3 runs (66 to 73 atoms): 16 to 302 s each on 16 vCPUs (AMD EPYC).", "r²SCAN+rVV10 single point on a slab in our DFT code, with a search for lower electronic states, 2 runs (66 to 73 atoms): 117 to 560 s each on 16 vCPUs (AMD EPYC, Intel Xeon).", "optB88-vdW single point on a slab in our DFT code, with a search for lower electronic states, 2 runs (66 to 73 atoms): 36 to 68 s each on 16 vCPUs (AMD EPYC).", "RPBE single point on a slab in our DFT code, with a search for lower electronic states, 2 runs (66 to 73 atoms): 34 to 49 s each on 16 vCPUs (AMD EPYC).", "searches for saddles and their ends with a learned potential, and not DFT (73 atoms): 31 s on one shared H100.", "rev-vdW-DF2 force constants of an adsorbate by finite differences in our DFT code, 2 runs (73 atoms): 569 to 592 s each on 16 vCPUs (Intel Xeon)."]}